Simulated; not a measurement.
{"formula": "C11H6ClO3P", "space_group": "P-1", "property": "spin–orbit splittings at the band edges", "method": {"name": "r²SCAN with spin–orbit coupling", "program": "dft", "known_error": "In our tests on 11 semiconductors with no atom heavier than tellurium, r²SCAN's split-off energies were typically 5% under the measured ones (in Carrier and Wei, arXiv:cond-mat/0403409), while its gaps are usually too narrow, and its spin splittings have had only one test against measurement (Sakano et al., arXiv:1205.3005)."}, "notes": ["The bands, and so the gap, were made self-consistent with spin–orbit coupling, with no atom moved.", "The crystal has an inversion, which with time reversal keeps every level twofold, so no band's spins are split.", "Coordinates of k are in the reciprocal axes of the conventional cell.", "The remaining notes are on the crystal's structure and ground state.", "In a crystal of molecules, the gap in r²SCAN+rVV10 was typically 35 to 45% narrower than by G₀W₀ in our tests."], "values": {"r²SCAN_gap_without_the_coupling_eV": 2.7, "r²SCAN_gap_with_the_coupling_eV": 2.7, "valence_top_at": "zone-boundary point k = (0.5, 0, 0)", "conduction_bottom_at": "zone-boundary point k = (0.5, 0, 0)", "valence_spin_splitting_meV": 0, "valence_spin_splitting_coefficient_α_eV_Å": 0, "conduction_spin_splitting_meV": 0, "conduction_spin_splitting_coefficient_α_eV_Å": 0}, "structure": {"cell": {"a": 6.876, "b": 8.263, "c": 10.111, "alpha": 104.67, "beta": 101.11, "gamma": 113.16}, "sites": [["C", "2i", 0.1672, 0.2843, 0.1985], ["C", "2i", 0.1811, 0.1189, 0.1971], ["C", "2i", 0.1895, 0.4091, 0.3264], ["C", "2i", 0.2185, 0.08, 0.3215], ["C", "2i", 0.2239, 0.3714, 0.4553], ["C", "2i", 0.2389, 0.4987, 0.5849], ["C", "2i", 0.2403, 0.2041, 0.4547], ["C", "2i", 0.2641, 0.4626, 0.7099], ["C", "2i", 0.2737, 0.1698, 0.5883], ["C", "2i", 0.282, 0.2999, 0.711], ["C", "2i", 0.2857, 0.9989, 0.593], ["H", "2i", 0.1413, 0.314, 0.0999], ["H", "2i", 0.165, 0.0198, 0.0968], ["H", "2i", 0.1821, 0.5392, 0.3319], ["H", "2i", 0.2292, 0.9522, 0.3167], ["H", "2i", 0.2299, 0.6262, 0.583], ["H", "2i", 0.271, 0.5564, 0.8093], ["P", "2i", 0.4033, 0.1426, 0.8855], ["O", "2i", 0.2623, 0.8681, 0.4943], ["O", "2i", 0.3033, 0.277, 0.8419], ["O", "2i", 0.3222, 0.9809, 0.7289], ["Cl", "2i", 0.2576, 0.6945, 0.0929]], "relaxed_in": "r²SCAN+rVV10", "starting_structure": "a measured one from the Crystallography Open Database"}, "ground_state": {"method": "r²SCAN+rVV10", "program": "dft", "energy_above_hull_meV_per_atom": 249, "magnetic_order": "none"}, "notes_on_the_results": {"notes": ["Without the coupling, neither edge is a threefold level that lies clear of the other bands, so no split-off energy is given."]}, "run_times": {"this_property": ["r²SCAN single point, 2 runs (44 atoms): 12 s (24 k-points) and 20 s (96 k-points) on 16 vCPUs (Intel Xeon).", "r²SCAN single point with band energies, 2 runs (44 atoms, 24 k-points): 16 s (bands at 29 k-points) and 23 s (bands at 92 k-points) on 16 vCPUs (Intel Xeon).", "r²SCAN+SOC single point with band energies (44 atoms, 24 k-points, with a search for the band edges over many further k-points): 25 s on 16 vCPUs (Intel Xeon).", "Together these used 26 vCPU-minutes."]}}